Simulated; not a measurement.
{"formula": "BaCoF4", "space_group": "Cmc2_1", "property": "a calculation that gave no result", "of": "the electronic and static permittivities, Born charges and optical vibrations at Γ", "method": {"name": "the dielectric response, starting from the crystal as relaxed in r²SCANh", "program": "our DFT code", "in_general": "Perturbation theory gives the electronic permittivity and, except in most magnets, the Born charges. Where it can't take the ground state's functional, another stands in. Harmonic vibrations give the ions' part. Against measurements, r²SCAN's electronic permittivity was typically 5% off (HSE06's 2%), at worst 31% high or 66% low, and the top frequency 3%. Across 120 crystals, r²SCAN's static permittivity was typically 4% off below 20, and 21% above. Our DFT code gives the electrons' response and force constants. A repeat uses VASP. Our own scripts take slopes where runs give only forces or Berry phases, impose symmetry and sum rules, find the modes, and apply Gonze and Lee's formulas."}, "notes": ["Its times may leave out other runs that it had begun."], "structure": {"cell": {"a": 4.189, "b": 14.507, "c": 5.848}, "sites": [["Ba", "4a", 0, 0.1461, 0], ["Co", "4a", 0, 0.4121, 0.0419], ["F", "4a", 0, 0.0782, 0.5497], ["F", "4a", 0, 0.2999, 0.2408], ["F", "4a", 0, 0.3334, 0.7657], ["F", "4a", 0, 0.4719, 0.3591]], "relaxed_in": "r²SCANh", "starting_structure": "a measured one from the Crystallography Open Database"}, "notes_on_the_results": {"notes": ["The electrons settled in another state."]}, "run_times": {"this_calculation": ["Our DFT code, r²SCAN single point (24 atoms, 24 k-points, spin-polarised): 36 s on 4 vCPUs (Intel Xeon).", "Our DFT code, r²SCAN single point (24 atoms, 120 k-points, spin-polarised): 34 s on 16 vCPUs (AMD EPYC).", "Our DFT code, r²SCAN relaxation (24 atoms, 24 k-points, spin-polarised, 6 steps): 23 s on 16 vCPUs (AMD EPYC).", "Our DFT code, r²SCAN single point with band energies, 2 runs (24 atoms, 120 k-points, spin-polarised): 34 s (bands at 30 k-points) and 50 s (bands at 85 k-points) on 16 vCPUs (AMD EPYC).", "Our DFT code, r²SCAN single point with Berry-phase polarisation (24 atoms, 80 k-points, spin-polarised): 1.8 min on 16 vCPUs (AMD EPYC).", "Together these used 69 vCPU-minutes."]}}